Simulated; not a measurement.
{"formula": "Cs2CeSe2Cl2", "space_group": "I4/mmm", "property": "effective masses", "method": {"name": "r²SCAN+rVV10 without spin–orbit coupling or phonons, as the bare bands' conductivity masses, averaged over each edge's carriers at 300 K", "program": "The DFT code and BoltzTraP2 26.3.1"}, "notes": ["A carrier's mass is the harmonic mean over directions.", "The distance to the next band is the least at one k-point, among the states within 0.1 eV of the edge.", "A density-of-states mass gives the effective density of states at 300 K, and can lie under the conductivity mass where a band isn't parabolic.", "Values are capped at 50 mₑ. A heavier mass is only rough, and the interpolation's noise can make it far too light.", "Coordinates of k are in the reciprocal axes of the conventional cell."], "caution": "Some of these results are doubtful; see the notes after them.", "values": {"electron_mass_mₑ": "over 50", "electron_masses_by_direction_mₑ": {"in the ab plane": "over 50", "along c": "over 50"}, "electron_density_of_states_mass_mₑ": 44, "effective_density_of_conduction_states_at_300_K_per_cm3": 7.4e+21, "conduction_bottom_at": "zone-boundary point k = (0.5, 0.5, 0)", "distance_to_the_next_conduction_band_eV": 0.04, "hole_mass_mₑ": 0.56, "hole_masses_by_direction_mₑ": {"in the ab plane": 0.38, "along c": "over 50"}, "hole_density_of_states_mass_mₑ": 1.5, "effective_density_of_valence_states_at_300_K_per_cm3": 4.5e+19, "valence_top_at": "zone-boundary point k = (0.5, 0.5, 0.5)", "distance_to_the_next_valence_band_eV": 1.22}, "structure": {"cell": {"a": 5.538, "c": 17.344}, "sites": [["Cs", "4e", 0, 0, 0.3573], ["Ce", "2a", 0, 0, 0], ["Se", "4c", 0, 0.5, 0], ["Cl", "4e", 0, 0, 0.1586]], "relaxed_in": "r²SCAN+rVV10", "starting_structure": "a calculated one from the Alexandria database"}, "ground_state": {"method": "r²SCAN+rVV10", "program": "dft", "energy_above_hull_meV_per_atom": 97, "magnetic_order": "none"}, "notes_on_the_results": {"notes": ["Electrons, whose edge lies at the zone-boundary point k = (0.5, 0.5, 0): 63 mₑ in the ab plane and over 3900 along c, with a harmonic mean of 94. Their density-of-states mass, with all bands and valleys, is 44.2 mₑ. At the edge's own wavevector, the next band lies 0.04 eV higher. Among the states within 0.1 eV of the edge, that vertical distance is no smaller.", "The valence band comes within 0.02 eV of its top at the zone-boundary point k = (0.5, 0.5, 0) too.", "Holes, whose edge lies at the zone-boundary point k = (0.5, 0.5, 0.5): 0.38 mₑ in the ab plane and over 33000 along c, with a harmonic mean of 0.56. Their band comes within 0.02 eV of that edge at the zone-boundary point k = (0.5, 0.5, 0), where the gap counts as direct. Their density-of-states mass, with all bands and valleys, is 1.47 mₑ. At the edge's own wavevector, the next band lies 1.38 eV lower. Among the states within 0.1 eV of the edge, that vertical distance falls to about 1.22 eV.", "The gap of these bands, 0.38 eV, is well under HSE06's with spin–orbit coupling, 0.77, so their edges may be other states than the real ones, or have other shapes.", "The conduction band may be cerium's 4f, which r²SCAN misplaces.", "The remaining notes are on the crystal's structure and ground state.", "In r²SCAN+rVV10, a gap as narrow as this crystal's is often half the real one, or less."], "on_the_method": {"known_error": "We have no test on bands as narrow as its electrons', whose masses depend strongly on the functional, and whose real carriers often hop as small polarons."}}, "run_times": {"this_property": ["r²SCAN+rVV10 single point with band energies, 2 runs (7 atoms, 100 k-points): 7 s (bands at 30 k-points) and 8 s (bands at 1 k-point) on 4 vCPUs (AMD EPYC).", "r²SCAN+rVV10 single point with band energies, 5 runs (7 atoms, 100 k-points): from 6 s (bands at 82 k-points) to 17 s (bands at 320 k-points) on 16 vCPUs (Intel Xeon), summing to 58 s.", "BoltzTraP2, band interpolation and Boltzmann transport (7 atoms, 8 bands, 398 irreducible k-points): 13 s on 4 vCPUs (AMD EPYC).", "Together these used 17 vCPU-minutes."]}}